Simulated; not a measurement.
{"formula": "PdV2Te4", "space_group": "I4_1/amd", "property": "magnetic ground state among collinear orders", "method": {"name": "r²SCAN+rVV10", "program": "dft", "known_error": "On metals of V to Ni other than oxides and halides in our tests, it told rightly whether a magnet has a net moment or is an antiferromagnet in 82 of 96, made strong magnets' net moments 14% too large on average, and gave moments to 13 of 22 that have no magnetic order. Its competing phases and elements may have used any of our builds. Put on one zero, their energies agreed within 0.13 meV per atom in nine of ten, but about one magnetic run in fifty ended in another state."}, "notes": ["The moments are spins alone, and a site's is that within a sphere whose radius is about 0.4 of its atom's shortest bond.", "The values with spin–orbit coupling rest on a further run, with no atom moved and the spins started along c. All the others leave it out.", "Plain r²SCAN's moments in the antiferromagnetic metals that we tested were about right where the measured ones are large, but 1 to 2 μB too high where those are about 2 μB or less. Plain r²SCAN also gives moments, small or large, to many metals that have no magnetic order."], "caution": "Some of these results are doubtful; see the notes after them.", "values": {"magnetic_order": "antiferromagnetic", "kind_of_order_is_decided_in_this_method": true, "net_moment_μB_per_formula_unit": 0.0, "site_moments_μB": {"V": [2.01, -2.01]}, "with_spin_orbit": {"sizes_of_spin_moments_μB": {"V": 2.02}}, "without_it_on_the_same_k_points": {"sizes_of_spin_moments_μB": {"V": 2.0}}, "list_of_orders": [{"order": "the ground state's order (spins opposed in all of the V–V pairs at 3.83 Å and none at 4.21 Å)", "energy_meV_per_magnetic_atom": -17.9}, {"order": "parallel spins", "energy_meV_per_magnetic_atom": 0}, {"order": "spins opposed in half of the V–V pairs at 3.83 Å and half at 4.21 Å", "energy_meV_per_magnetic_atom": 5.7}, {"order": "spins opposed in 1/4 of the V–V pairs at 3.83 Å and half at 4.21 Å", "energy_meV_per_magnetic_atom": 11.8}]}, "structure": {"origin_choice": 2, "cell": {"a": 8.41, "c": 9.584}, "sites": [["Pd", "4a", 0, 0.75, 0.125], ["V", "8d", 0, 0, 0.5], ["Te", "16h", 0, 0.0437, 0.2154]], "relaxed_in": "r²SCAN+rVV10", "starting_structure": "a calculated one from the Alexandria database"}, "ground_state": {"method": "r²SCAN+rVV10", "program": "dft", "energy_above_hull_meV_per_atom": 115}, "notes_on_the_results": {"notes": ["By their coarse meshes of k-points, the list's energies can be several meV off.", "The crystal's relaxation moved far from the starting structure.", "Spins are opposed in all of the V–V pairs at 3.82 Å and in none at 4.20 Å. The spins form alternating (001) layers, 2.4 Å apart.", "This is the lowest state found from 14 collinear starts. The list's distances and energies, per V, are from rougher runs with fewer k-points, on the structure relaxed from parallel spins. With the two compared states relaxed and with the full k-points, this state lies 20 meV per V below parallel spins. The list leaves out further states, from +14.6 up."]}}